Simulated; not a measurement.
{"formula": "Ac2O3", "space_group": "P-3m1", "property": "orbital make-up of the electronic states", "method": {"name": "r²SCAN, with Löwdin's projections of the states", "program": "our DFT code", "known_error": "In our tests on 61 crystals, our DFT code and VASP agreed within 0.05 eV on a centre and 1 point on a share nine times in ten, but another choice of orbitals often changes a share by 10 to 60% of itself, and typically moves a centre by 0.1 eV, or by 0.3 for an early metal's d and 0.7 for a metal's p."}, "notes": ["Our DFT code projects the states on free atoms' orbitals, made orthogonal by Löwdin's method, and our own script averages over energy, so counts and shares are approximate.", "A shell's centre is the mean energy of the middle 80% of its filled states, over all its element's atoms, and its marks are the means around their 10% and 90% points. Its count includes its share of the bonds, so a formally empty shell has one too.", "What a shell has below the lowest energy that is counted, as in the 2s bands of N, O and F, is left out, so its count can be short.", "Energies are from the valence-band top, and states are counted down to −12 eV. A shell may have gaps between its marks, so its centre is a mean and needn't be a level. Weight in a distant band can pull a mark far out, and the centre too.", "The shares of the highest filled and the lowest empty state are means over any states that are degenerate with them. Those within 0.3 eV can differ, since a flatter band nearby can outweigh that state.", "The rest of the states lies in shells that aren't named, such as most elements' outer s, or in no orbital, as between the atoms. At the lowest empty state it is so large that the named shells are a poor description. Most metals' empty p shells aren't projected on, so their neighbours' counts and shares take in part of that weight.", "The d shell of Ac is wide enough to take in part of the neighbours' states, so its weight in the filled states can be too high.", "The f shell of Ac is empty in the free atom, so its count is mixed in from other states, and its weight in the filled states depends much on the projection.", "r²SCAN puts the empty f levels of Ac too low, so their share of the lowest empty states can be too high.", "The values leave out spin–orbit coupling.", "The remaining notes are on the crystal's structure and ground state.", "The gap in r²SCAN is typically 20 to 30% too narrow, by our tests.", "With spin–orbit coupling a gap in r²SCAN is usually too narrow, so it needn't be nearer the real one than the gap without."], "structure": {"cell": {"a": 4.095, "c": 6.315}, "sites": [["Ac", "2d", "1/3", "2/3", 0.2453], ["O", "1a", 0, 0, 0], ["O", "2d", "1/3", "2/3", 0.6445]], "relaxed_in": "r²SCAN", "starting_structure": "a measured one from the Crystallography Open Database"}, "values": {"filled_shells": {"Ac 6d": {"electrons_per_atom": 1.1, "centre_eV": -1.72, "lower_mark_eV": -2.5, "upper_mark_eV": -0.6}, "Ac 5f": {"electrons_per_atom": 0.4, "centre_eV": -1.14, "lower_mark_eV": -3.2, "upper_mark_eV": -0.3}, "O 2p": {"electrons_per_atom": 4.7, "centre_eV": -1.18, "lower_mark_eV": -2.3, "upper_mark_eV": -0.3}}, "shares_within_0.3_eV_of_the_valence_band_top_percent": {"O 2p": 87, "Ac 5f": 5, "Ac 6d": 3, "the rest": 6}, "shares_within_0.3_eV_of_the_conduction_band_bottom_percent": {"Ac 6d": 65, "O 2p": 12, "Ac 5f": 11, "the rest": 12}, "shares_of_the_highest_filled_state_percent": {"O 2p": 89, "Ac 5f": 4, "Ac 6d": 1, "the rest": 7}, "shares_of_the_lowest_empty_state_percent": {"Ac 5f": 13, "the rest": 87}}, "ground_state": {"method": "r²SCAN", "program": "our DFT code", "energy_above_hull_meV_per_atom": 0, "magnetic_order": "none"}, "run_times": {"this_property": ["Our DFT code, r²SCAN single point with density of states (5 atoms, 196 k-points, 2,304-point k-mesh for the density of states): 18 s on 4 vCPUs (AMD EPYC)."]}}